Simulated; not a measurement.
{"formula": "Y3Zr3Rh9Si2", "space_group": "P-62m", "property": "electric field gradients and quadrupole couplings", "method": {"name": "r²SCAN", "program": "dft", "known_error": "In our tests on 74 crystals, 83 quadrupole couplings of various elements lay typically 10% from the measured ones, and within 25% four times in five, though small ones can be far off."}, "notes": ["The gradients are for atoms at rest. Vzz is the tensor's principal value of largest size. A coupling is the size of eQVzz/h, for the isotope's tabulated quadrupole moment Q (Stone, IAEA, INDC(NDS)-0833, 2021). A site's number counts its element's sites in the structure's order."], "caution": "Some of these results are doubtful; see the notes after them.", "structure": {"cell": {"a": 9.844, "c": 3.499}, "sites": [["Y", "3f", 0.4111, 0, 0], ["Zr", "3f", 0.7708, 0, 0], ["Rh", "3g", 0.1638, 0, 0.5], ["Rh", "6k", 0.1867, 0.705, 0.5], ["Si", "2c", "1/3", "2/3", 0]], "relaxed_in": "r²SCAN", "starting_structure": "a guess, made by putting other elements into another crystal's structure, and relaxing or resizing it with learned potentials"}, "values": {"sites": {"Y": {"Vzz_1e21_V_per_m2": 2.19, "asymmetry": 0.66}, "Zr": {"Vzz_1e21_V_per_m2": -3.49, "asymmetry": 0.96, "Vzz_axis": "along c", "isotope": "91Zr", "quadrupole_coupling_size_MHz": 14.8, "highest_NQR_line_MHz": 3.95}, "Rh1": {"Vzz_1e21_V_per_m2": -15.1, "asymmetry": 0.93}, "Rh2": {"Vzz_1e21_V_per_m2": 5.55, "asymmetry": 0.37}, "Si": {"Vzz_1e21_V_per_m2": -1.34, "asymmetry": 0.0}}}, "ground_state": {"method": "r²SCAN", "program": "dft", "energy_above_hull_meV_per_atom": 0, "magnetic_order": "none"}, "notes_on_the_results": {"notes": ["At Y, Rh1, Rh2 and Si, a coarser mesh of k-points may change the gradient by up to a quarter, or by 0.04 × 10²¹ V/m² where it is small.", "Where the asymmetry is near 1, Vzz's sign and axis say little."]}, "run_times": {"this_property": ["r²SCAN single point with electric field gradients (17 atoms, 882 k-points): 30 s on 16 vCPUs (AMD EPYC).", "r²SCAN single point with electric field gradients (17 atoms, 350 k-points): 49 s on 4 vCPUs (AMD EPYC).", "Together these used 11 vCPU-minutes."]}}